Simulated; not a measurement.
{"formula": "Rb2Mg(CO3)2", "space_group": "R-3m", "property": "orbital make-up of the electronic states", "method": {"name": "r²SCAN, with Löwdin's projections of the states", "program": "our DFT code", "known_error": "In our tests on 61 crystals, our DFT code and VASP agreed within 0.05 eV on a centre and 1 point on a share nine times in ten, but another choice of orbitals often changes a share by 10 to 60% of itself, and typically moves a centre by 0.1 eV, or by 0.3 for an early metal's d and 0.7 for a metal's p."}, "notes": ["Our DFT code projects the states on free atoms' orbitals, made orthogonal by Löwdin's method, and our own script averages over energy, so counts and shares are approximate.", "A shell's centre is the mean energy of the middle 80% of its filled states, over all its element's atoms, and its marks are the means around their 10% and 90% points. Its count includes its share of the bonds, so a formally empty shell has one too.", "What a shell has below the lowest energy that is counted, as in the 2s bands of N, O and F, is left out, so its count can be short.", "Energies are from the valence-band top, and states are counted down to −12 eV, or −17 for Rb 4p. A shell may have gaps between its marks, so its centre is a mean and needn't be a level. Weight in a distant band can pull a mark far out, and the centre too.", "The shares of the highest filled and the lowest empty state are means over any states that are degenerate with them. Those within 0.3 eV can differ, since a flatter band nearby can outweigh that state.", "The rest of the states lies in shells that aren't named, such as most elements' outer s, or in no orbital, as between the atoms. Most metals' empty p shells aren't projected on, so their neighbours' counts and shares take in part of that weight.", "These states are calculated without spin–orbit coupling, which would split Rb 4p.", "The remaining notes are on the crystal's structure and ground state.", "The gap in r²SCAN is typically 20 to 30% too narrow, by our tests."], "structure": {"cell": {"a": 5.227, "c": 18.294}, "sites": [["Rb", "6c", 0, 0, 0.2095], ["Mg", "3a", 0, 0, 0], ["C", "6c", 0, 0, 0.3982], ["O", "18h", 0.1425, 0.8575, 0.6003]], "relaxed_in": "r²SCAN", "starting_structure": "a calculated one, made by putting other elements into a structure from the Materials Project or the Crystallography Open Database and relaxing it with the learned potential PET-OMat"}, "values": {"filled_shells": {"Rb 4p": {"electrons_per_atom": 6.0, "centre_eV": -9.46, "lower_mark_eV": -10.0, "upper_mark_eV": -8.5}, "C 2p": {"electrons_per_atom": 1.4, "centre_eV": -6.16, "lower_mark_eV": -7.0, "upper_mark_eV": -5.7}, "O 2p": {"electrons_per_atom": 4.9, "centre_eV": -3.33, "lower_mark_eV": -7.5, "upper_mark_eV": -0.8}}, "shares_within_0.3_eV_of_the_valence_band_top_percent": {"O 2p": 99, "the rest": 1}, "shares_within_0.3_eV_of_the_conduction_band_bottom_percent": {"C 2p": 50, "O 2p": 30, "the rest": 21}, "shares_of_the_highest_filled_state_percent": {"O 2p": 100}, "shares_of_the_lowest_empty_state_percent": {"C 2p": 51, "O 2p": 29, "the rest": 20}}, "ground_state": {"method": "r²SCAN", "program": "our DFT code", "energy_above_hull_meV_per_atom": 11, "magnetic_order": "none"}, "notes_on_the_results": {"notes": ["The highest energy at which Rb 4p holds most of the states is −8.96 eV, with no empty range between that and the next filled states."]}, "run_times": {"this_property": ["Our DFT code, r²SCAN single point with density of states (11 atoms, 6×6×6 k-mesh, 13×13×13 k-mesh for the density of states): 12 s on 16 vCPUs (Intel Xeon)."]}}